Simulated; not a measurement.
{"formula": "Pb4Ga4GeS12", "space_group": "P-42_1c", "property": "the gap in a hybrid that is tuned to an exact condition in this crystal", "method": {"name": "an optimally tuned hybrid, starting from the crystal as relaxed in r²SCAN", "program": "Our DFT code; Quantum ESPRESSO 7.5 and the patched development version 8.0dev_s227 for the tuning; Wannier90 4.0.3", "run_in": "an optimally tuned hybrid with spin–orbit coupling", "in_general": "It is a PBE-based variant of Wing et al.'s hybrid (arXiv:2012.03278). Exact exchange has a share 1/ε∞ at long range. At short range it is tuned until removing an electron from a valence Wannier function costs its level's depth. Elements beyond Ni bring spin–orbit coupling. On 16 simple solids' measured cells, ours missed measured gaps by 0.13 eV on average, 0.4 at worst, allowing for omitted zero-point motion. Quantum ESPRESSO gives the energies, Wannier90 the function, pydefect the images' term and our DFT code the bands. Our own scripts find the share and the function's level and spread, and take spin–orbit coupling and off-mesh edges from a simpler hybrid.", "caveats": ["With r²SCAN's permittivity in place of a hybrid's, this version's gaps lay 0.1 eV under the published method's on average in 16 solids, and 0.3 eV under at most."]}, "notes": ["The crystal as relaxed in r²SCAN was calculated, with no atom moved, in a hybrid based on PBE whose share of exact exchange changes smoothly with the distance between electrons, from one value to another, and is half-way at 1.3 Å. That distance, set by a range parameter of 0.2 per bohr, is held fixed. Quantum ESPRESSO and Wannier90 tuned the share, and our DFT code gave the bands.", "None of the solids behind this hybrid's stated error has an element beyond Ba, so its error here may be larger."], "values": {"band_gap_by_the_optimally_tuned_hybrid_in_eV": 3.12, "excess_of_the_least_direct_gap_over_the_band_gap_by_the_optimally_tuned_hybrid_in_eV": 0.11, "tuned_share_of_exact_exchange_at_short_range_in_%": 28.3, "spread_of_the_Wannier_function_that_it's_tuned_on_in_Å²": 2.33}, "structure": {"cell": {"a": 12.782, "c": 6.21}, "sites": [["Pb", "8e", 0.0079, 0.3166, 0.4057], ["Ga", "8e", 0.148, 0.764, 0.957], ["Ge", "2a", 0, 0, 0], ["S", "8e", 0.019, 0.6406, 0.9652], ["S", "8e", 0.0923, 0.0966, 0.2294], ["S", "8e", 0.1898, 0.7943, 0.3092]], "relaxed_in": "r²SCAN", "starting_structure": "a measured one from the Crystallography Open Database"}, "notes_on_the_results": {"notes": ["At long range the share is 14.9%, the inverse of the electronic permittivity, which by perturbation theory in r²SCAN is 6.73, the mean of the principal values 6.65, 6.65 and 6.87.", "The share at short range was tuned on a Wannier function of the topmost isolated valence bands (40 per formula unit). Of the functions nearest to S, which make up 86% of the levels near the valence top, it had the highest mean level in a first trial. Its centre is at S, and its spread is 2.33 Å².", "In exact theory, taking an electron out of the highest filled level costs just that level's depth. A solid's bands are too spread out to show whether a hybrid obeys this, so it is asked of the function. In a cell of 84 atoms, with 0.24 eV added for the hole's periodic images, taking the electron out cost 0.05 eV more than the depth at a share of 26%, and 0.04 eV less than the depth at a share of 30%. A straight line through those gives the tuned share, 28.3%. An error of a tenth in the images' term would move that by 1.1 points.", "Band gap in the tuned hybrid, with spin–orbit coupling: 3.12 eV, indirect, from Γ to a point near k = (0.29, 0.29, 0.46). The least direct gap is 3.23 eV, at a point near k = (0.29, 0.29, 0.46). Without the coupling the band gap is 3.46 eV. The change that the coupling makes was found on a coarser k-mesh. Here k is in the reciprocal axes of the conventional cell."]}, "run_times": {"this_calculation": ["Our DFT code, r²SCAN DFPT permittivity and Born charges with their ground state (42 atoms, 24 k-points, further k-points of its own for the field's response): 5.3 min on 16 vCPUs (AMD EPYC).", "pydefect, image-charge correction: 2 s on 4 vCPUs (Intel Xeon).", "Our DFT code, PBE-based global hybrid single point with band energies, 2 runs (42 atoms, bands at 4 k-points): 3.0 min (4 k-points) and 3.5 min (6 k-points) on 32 vCPUs (AMD EPYC).", "Our DFT code, range-separated hybrid single point, 2 runs (42 atoms): 79 s (4 k-points) and 2.0 min (6 k-points) on 32 vCPUs (AMD EPYC).", "Our DFT code, r²SCAN+SOC single point with band energies (42 atoms, 8 k-points, with a search for the band edges over many further k-points): 2.8 min on 16 vCPUs (AMD EPYC).", "Our DFT code, PBE-based global hybrid+SOC single point with band energies (42 atoms, 4 k-points, bands at 3 k-points): 28 min on 32 vCPUs (AMD EPYC)."]}}